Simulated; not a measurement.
{"formula": "Mo5Cr", "space_group": "Cmmm", "property": "electric field gradients and quadrupole couplings", "method": {"name": "r²SCAN", "program": "dft", "known_error": "In our tests on 74 crystals, none a known magnet or with a U, 83 quadrupole couplings lay typically 10% from the measured ones, but small ones can be far off, and in four salts with nearly degenerate d orbitals Fe's Mössbauer splittings were mostly 1.6 to 3 times too large."}, "notes": ["The gradients are for atoms at rest. Vzz is the tensor's principal value of largest size. A coupling is the size of eQVzz/h, for the isotope's tabulated quadrupole moment Q (Stone, IAEA, INDC(NDS)-0833, 2021). A site's number counts its element's sites in the structure's order.", "The gradients are those of the magnetic state, whose order, uneven filling of the orbitals or slight distortion can give a site a gradient or an asymmetry that the structure's symmetry forbids. Where it makes a site's atoms differ, the largest is given. An NQR line leaves out the hyperfine field of that order, which would split it.", "The remaining notes are on the crystal's structure and ground state.", "r²SCAN puts the magnetic metals Cr, Fe and Co too low in energy beside many of their compounds, so one that has been made can seem unstable, most of all where that element is among its competing phases.", "r²SCAN can give a metal moments that are too large, or that the real one lacks, and can choose the wrong order."], "caution": "Some of these results are doubtful; see the notes after them.", "values": {"sites": {"Mo1": {"Vzz_1e21_V_per_m2": -0.48, "asymmetry": 0.49, "isotope": "95Mo", "quadrupole_coupling_size_MHz": 0.255, "highest_NQR_line_MHz": 0.073}, "Mo2": {"Vzz_1e21_V_per_m2": null}, "Mo3": {"Vzz_1e21_V_per_m2": -0.77, "asymmetry": 0.32, "isotope": "95Mo", "quadrupole_coupling_size_MHz": 0.411, "highest_NQR_line_MHz": 0.121}, "Cr": {"Vzz_1e21_V_per_m2": 1.29, "asymmetry": 0.14, "Vzz_axis": "along c", "isotope": "53Cr", "quadrupole_coupling_size_MHz": 4.66, "highest_NQR_line_MHz": 2.34}}}, "structure": {"cell": {"a": 4.4, "b": 13.176, "c": 3.117}, "sites": [["Mo", "2a", 0, 0, 0], ["Mo", "4i", 0, 0.3357, 0], ["Mo", "4j", 0, 0.1648, 0.5], ["Cr", "2c", 0.5, 0, 0.5]], "relaxed_in": "r²SCAN", "starting_structure": "a calculated one from the Alexandria database"}, "ground_state": {"method": "r²SCAN", "program": "dft", "energy_above_hull_meV_per_atom": 85, "magnetic_order": "ferromagnetic"}, "notes_on_the_results": {"notes": ["In 10²¹ V/m², Vzz comes out as +0.24 (asymmetry 0.79) at Mo2. That isn't given as a value, since it changes much with the k-points.", "By Löwdin's projections, Cr's d orbitals hold 5.10 electrons, and dxy + dx²−y² − (dxz + dyz)/2 − dz² is +0.05, with z along the axis of Vzz. These counts move charge from anions to cations, so they compare only between sites with like neighbours, and to about 0.03 electron. A positive imbalance makes Vzz more positive, but uneven p orbitals, which aren't counted, often outweigh it.", "At Mo1 and Mo3, a coarser mesh of k-points may change the gradient by up to a quarter, or by 0.04 × 10²¹ V/m² where it is small."]}, "run_times": {"this_property": ["r²SCAN single point with electric field gradients, 2 runs (6 atoms, spin-polarised): 39 s (2,112 k-points) and 50 s (4,500 k-points) on 16 vCPUs (AMD EPYC).", "r²SCAN single point (6 atoms, 960 k-points, spin-polarised): 1.7 min on 4 vCPUs (AMD EPYC).", "Together these used 30 vCPU-minutes."]}}